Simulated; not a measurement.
{"formula": "Rh6Ga5Si", "space_group": "Immm", "property": "electric field gradients and quadrupole couplings", "method": {"name": "r²SCAN", "program": "dft", "known_error": "In our tests on 74 crystals, 83 quadrupole couplings of various elements lay typically 10% from the measured ones, and within 25% four times in five, though small ones can be far off."}, "notes": ["The gradients are for atoms at rest. Vzz is the tensor's principal value of largest size. A coupling is the size of eQVzz/h, for the isotope's tabulated quadrupole moment Q (Stone, IAEA, INDC(NDS)-0833, 2021). A site's number counts its element's sites in the structure's order."], "caution": "Some of these results are doubtful; see the notes after them.", "values": {"sites": {"Rh1": {"Vzz_1e21_V_per_m2": 2.55, "asymmetry": 0.4}, "Rh2": {"Vzz_1e21_V_per_m2": 2.55, "asymmetry": 0.23}, "Ga1": {"Vzz_1e21_V_per_m2": 2.46, "asymmetry": 0.28, "Vzz_axis": "along a", "isotope": "69Ga", "quadrupole_coupling_size_MHz": 10.2, "highest_NQR_line_MHz": 5.15}, "Ga2": {"Vzz_1e21_V_per_m2": -2.21, "asymmetry": 0.1, "Vzz_axis": "along b", "isotope": "69Ga", "quadrupole_coupling_size_MHz": 9.14, "highest_NQR_line_MHz": 4.58}, "Ga3": {"Vzz_1e21_V_per_m2": -2.38, "asymmetry": 0.72, "Vzz_axis": "along b", "isotope": "69Ga", "quadrupole_coupling_size_MHz": 9.84, "highest_NQR_line_MHz": 5.33}, "Si": {"Vzz_1e21_V_per_m2": -0.87, "asymmetry": 0.15}}}, "structure": {"cell": {"a": 4.113, "b": 6.359, "c": 12.325}, "sites": [["Rh", "4g", 0, 0.2673, 0], ["Rh", "8l", 0, 0.2414, 0.3368], ["Ga", "2b", 0, 0.5, 0.5], ["Ga", "4i", 0, 0, 0.1626], ["Ga", "4j", 0.5, 0, 0.3274], ["Si", "2c", 0.5, 0.5, 0]], "relaxed_in": "r²SCAN", "starting_structure": "a calculated one from the Alexandria database"}, "ground_state": {"method": "r²SCAN", "program": "dft", "energy_above_hull_meV_per_atom": 42, "magnetic_order": "none"}, "notes_on_the_results": {"notes": ["By Löwdin's projections, Ga1's p orbital along the axis of Vzz holds 0.70 electrons, and the two across it 0.74 each on average; Ga2's p orbital along the axis of Vzz holds 0.76 electrons, and the two across it 0.71 each on average; Ga3's p orbital along the axis of Vzz holds 0.76 electrons, and the two across it 0.71 each on average. These counts move charge from anions to cations, so they compare only between sites with like neighbours, and to about 0.03 electron. In our tests an imbalance of under 0.2 electron followed the gradient poorly.", "At Rh1, Rh2 and Si, a coarser mesh of k-points may change the gradient by up to a quarter, or by 0.04 × 10²¹ V/m² where it is small."]}, "run_times": {"this_property": ["r²SCAN single point with electric field gradients (12 atoms, 1,152 k-points): 14 s on 16 vCPUs (AMD EPYC).", "r²SCAN single point with electric field gradients (12 atoms, 540 k-points): 24 s on 4 vCPUs (AMD EPYC).", "r²SCAN single point (12 atoms, 540 k-points): 44 s on 4 vCPUs (AMD EPYC).", "Together these used 8.3 vCPU-minutes."]}}